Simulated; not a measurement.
{"formula": "C7H10N2", "space_group": "P2_1/c", "property": "relaxed structure and formation energy", "method": {"name": "r²SCAN+rVV10", "program": "dft", "known_error": "On molecular and organic crystals with hydrogen in our tests, none with a Hubbard U, it put 14 formation energies 0.1 eV per atom below their measured enthalpies, and made volumes 5% too small, on average. Its competing phases and elements may have used any of our builds. Put on one zero, their energies agreed within 0.13 meV per atom in nine of ten, but about one magnetic run in fifty ended in another state."}, "notes": ["The hull is built from a list of measured and predicted phases of these elements, in the same method. Most of those were relaxed by a learned potential and then loosely by DFT, which in a few left the potential's cell as it was.", "The formation energy leaves out zero-point energy, which matters with so much hydrogen, and in our tests those of compounds rich in N–H bonds lay 0.06 to 0.19 eV per atom below their measured enthalpies.", "The cohesive energy is relative to free atoms, and not to free molecules.", "An organic compound can lie far above the hull and still keep, since its bonds change only over high barriers.", "The groups are judged by their atoms' distances, and leave out bonds to metals.", "A label such as C1 counts that element's sites, in the structure's order.", "The formation energy is relative to graphite, H₂ molecules and N₂ molecules.", "Our list of phases has no other structure of this formula, so none was compared.", "In a crystal of molecules, the gap in r²SCAN+rVV10 was typically 35 to 45% narrower than by G₀W₀ in our tests."], "values": {"formation_energy_eV_per_atom": -0.117, "energy_above_hull_meV_per_atom": 105, "cohesive_energy_eV_per_atom": 4.69, "band_gap_eV": 3.53, "gap_is_direct": false, "least_direct_gap_eV": 3.63, "density_g_per_cm3": 1.24, "volume_Å3_per_atom": 8.6, "magnetic_order": "none", "covalent_groups_of_non_metals_per_formula_unit": {"C7H10N2": 1}, "dimensions_of_bonding": 0, "is_polar": false, "nearest_neighbours_Å": {"H–N": 1.01, "C–H": 1.08, "C–C": 1.39}, "neighbours": {"C1": "3 H (1 at 1.09 and 2 at 1.10 Å) and 1 C at 1.50 Å", "C2, C4 and C6": "1 H at 1.08 to 1.09 Å and 2 C at 1.39 to 1.40 Å (C–C–C 119 to 121°)", "C3": "3 C (2 at 1.40 and 1 at 1.50 Å)", "C5 and C7": "1 N at 1.40 Å and 2 C at 1.39 to 1.41 Å", "H1, H2, H3, H4, H5 and H7": "1 C at 1.08 to 1.10 Å", "H6": "1 N at 1.01 Å", "H8 and H9": "1 N at 1.02 Å, facing 1 N at 2.14 to 2.15 Å (N–H···N 158 to 165°)", "H10": "1 N at 1.01 Å, facing 1 N at 2.86 Å (N–H···N 146°, beyond van der Waals contact)", "N1 and N2": "2 H at 1.01 to 1.02 Å (110° apart) and 1 C at 1.40 Å"}, "lowest_mixture_of_other_formulas": [{"formula": "NH3", "space_group": "P2_13", "share_of_atoms": 0.421, "formation_energy_eV_per_atom": -0.365, "structure_is_from": "the Materials Project"}, {"formula": "C", "share_of_atoms": 0.316}, {"formula": "CH4", "space_group": "I-43m", "share_of_atoms": 0.263, "formation_energy_eV_per_atom": -0.258, "structure_is_from": "the Materials Project"}], "energy_above_that_mixture_meV_per_atom": 105}, "structure": {"cell": {"a": 11.506, "b": 7.467, "c": 7.603, "beta": 89.79}, "sites": [["C", "4e", 0.0984, 0.1721, 0.3302], ["C", "4e", 0.1572, 0.5563, 0.6036], ["C", "4e", 0.1883, 0.0594, 0.2398], ["C", "4e", 0.2391, 0.6629, 0.5196], ["C", "4e", 0.3046, 0.0664, 0.2939], ["C", "4e", 0.3546, 0.6537, 0.5717], ["C", "4e", 0.3886, 0.5401, 0.7077], ["H", "4e", 0.0128, 0.1514, 0.2725], ["H", "4e", 0.0668, 0.5631, 0.5649], ["H", "4e", 0.0918, 0.1404, 0.4708], ["H", "4e", 0.1188, 0.1848, 0.8219], ["H", "4e", 0.2141, 0.7507, 0.4128], ["H", "4e", 0.2768, 0.2417, 0.4961], ["H", "4e", 0.42, 0.7313, 0.5022], ["H", "4e", 0.4022, 0.1302, 0.5095], ["H", "4e", 0.4397, 0.0987, 0.8167], ["H", "4e", 0.4671, 0.5905, 0.208], ["N", "4e", 0.3414, 0.1824, 0.4266], ["N", "4e", 0.504, 0.5351, 0.7665]], "relaxed_in": "r²SCAN+rVV10", "before_relaxation": {"source": "a measured one from the Crystallography Open Database", "space_group": "P2_1/c", "cell": {"a": 11.836, "b": 7.716, "c": 7.743, "beta": 90.72}, "sites": [["C", "4e", 0.1056, 0.1661, 0.3346], ["C", "4e", 0.1586, 0.5559, 0.6128], ["C", "4e", 0.1912, 0.0563, 0.2446], ["C", "4e", 0.2353, 0.6592, 0.53], ["C", "4e", 0.3047, 0.0637, 0.2936], ["C", "4e", 0.3475, 0.651, 0.5773], ["C", "4e", 0.384, 0.5402, 0.7077], ["H", "4e", 0.031, 0.15, 0.279], ["H", "4e", 0.0829, 0.5612, 0.5799], ["H", "4e", 0.1046, 0.125, 0.458], ["H", "4e", 0.127, 0.211, 0.823], ["H", "4e", 0.2116, 0.734, 0.4427], ["H", "4e", 0.2929, 0.243, 0.474], ["H", "4e", 0.3996, 0.7206, 0.5211], ["H", "4e", 0.4043, 0.15, 0.478], ["H", "4e", 0.4528, 0.096, 0.801], ["H", "4e", 0.4769, 0.57, 0.21], ["N", "4e", 0.3453, 0.1783, 0.4218], ["N", "4e", 0.4973, 0.5349, 0.7627]]}}, "measured": ["Measured at 291 K: a = 11.836 Å, b = 7.716 Å, c = 7.743 Å and β = 90.72° (Yang et al., Acta Crystallographica E, 2012; COD 2236814). The relaxed volume is 7.6% smaller. In the measured cell, the relaxed fractional coordinates put every atom but H within 0.11 Å of its measured place, and every H within 0.30 Å. A measured place of H is often rough, above all where it was found with X-rays, which hardly see H and put it too near the atom that it is bonded to."], "notes_on_the_results": {"notes": ["DFT reaches this structure both by itself and after a learned potential has taken the relaxation's first steps. No distortion of lower symmetry was looked for, except any that an order of spins or orbitals brings, so the crystal may be unstable against one.", "Its volume ends 8% smaller than in the measured structure from which it began. The calculation leaves out thermal and zero-point expansion.", "The strongest bonds, judged by their lengths, form separate C₇H₁₀N₂ groups, and the shortest contact between those is H–H at 2.06 Å. Between atoms other than H it is N–N at 3.12 Å.", "No moments survive from a start with parallel spins.", "The band gap is indirect, from Γ to the zone-boundary point k = (0.5, 0.5, 0). The least direct gap lies at a point near k = (0.48, 0.33, 0.07). Here k is in the reciprocal axes of the conventional cell."]}, "run_times": {"relaxation_and_ground_state": ["The learned potential PET-MAD, first guess at the structure, which DFT may not use (76 atoms): 36 s on 4 vCPUs (AMD EPYC).", "r²SCAN+rVV10 single point, 2 runs (76 atoms, 18 k-points, spin-polarised): 21 to 27 s each on 16 vCPUs (Intel Xeon).", "r²SCAN+rVV10 relaxation, 4 runs (76 atoms): from 21 s (12 k-points, 7 steps) to 50 s (18 k-points, 12 steps) on 16 vCPUs (Intel Xeon), summing to 2.1 min.", "r²SCAN+rVV10 single point with band energies, 2 runs (76 atoms, 18 k-points): 31 s (bands at 37 k-points) and 46 s (bands at 67 k-points) on 16 vCPUs (Intel Xeon).", "Together these used 70 vCPU-minutes."]}}